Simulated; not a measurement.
{"material": "amorphous Hf₇₃Y₂₇ oxide", "nominal_atomic_percent": {"Hf": 25.48, "O": 65.1, "Y": 9.42}, "how_its_cells_were_made": "The learned potential PET-MAD-S 1.6 cooled 6 melts of about 102 atoms (starting temperature 4400 to 4500 K) at 96 to 300 K/ps, with its pressure corrected to DFT's, to 45% of their starting temperature, and then to 300 K in a few ps. VASP, in r²SCAN+rVV10 without spin, then relaxed each glass's atoms and volume at 0 K. Springs kept the hot anions from pairing. So fast a quench leaves more disorder than a real glass has, and the composition may really crystallise or unmix.", "cell": "Number 5 of 6. One cell's values scatter about the glass's.", "atoms_in_the_cell": {"Hf": 25, "O": 65, "Y": 10}, "structure": {"method": "A learned potential's quench, last relaxed in r²SCAN+rVV10 by our DFT code.", "cubic_cell_side_angstrom": 10.906, "positions_angstrom": {"Hf": [[10.75, 4.67, 5.48], [5.62, 9.85, 0.17], [10.04, 1.78, 6.5], [6.68, 8.67, 3.25], [6.92, 6.25, 9.87], [3.74, 4.1, 2.29], [6.35, 8.62, 7.41], [4.01, 7.25, 1.04], [7.76, 0.46, 8.64], [8.23, 6.57, 5.05], [0.83, 6.42, 2.42], [7.98, 3.62, 8.21], [1.16, 10.45, 7.55], [4.4, 6.72, 4.68], [4.93, 3.53, 8.25], [8.3, 0.53, 1.47], [3.56, 7.14, 8.11], [1.11, 7.52, 10.24], [1.8, 4.03, 8.69], [4.25, 9.92, 5.27], [7.37, 0.36, 5.25], [5.53, 3.71, 5.14], [2.73, 1.5, 10.72], [10.19, 9.88, 4.06], [1.26, 7.57, 5.58]], "O": [[7.78, 7.25, 6.85], [10.63, 8.83, 9.78], [1.06, 1.52, 6.97], [8.2, 9.24, 4.55], [1.24, 4.34, 6.9], [1.75, 0.09, 9.32], [9.63, 1.99, 1.1], [1.85, 8.05, 1.24], [5.57, 6.92, 8.33], [9.43, 0.54, 5.1], [8.0, 7.12, 3.12], [6.35, 5.68, 4.77], [2.92, 10.91, 6.48], [2.39, 2.92, 3.23], [1.13, 5.87, 4.38], [0.96, 2.81, 10.15], [6.33, 4.34, 9.43], [8.0, 5.78, 0.65], [3.88, 2.46, 1.09], [9.54, 3.72, 6.9], [0.45, 8.21, 3.62], [1.51, 8.07, 7.86], [10.15, 0.19, 8.03], [0.79, 0.27, 3.75], [9.72, 10.01, 2.05], [3.03, 8.44, 4.42], [0.87, 5.57, 9.65], [7.99, 1.59, 6.89], [4.25, 9.3, 1.58], [3.06, 6.62, 6.21], [6.05, 1.78, 8.59], [3.54, 5.04, 8.58], [1.41, 0.72, 1.11], [5.75, 7.72, 0.03], [4.21, 8.94, 7.45], [9.0, 4.89, 4.47], [5.66, 3.51, 2.94], [5.81, 10.31, 3.94], [10.57, 6.83, 0.71], [3.98, 4.84, 4.24], [5.79, 10.6, 6.51], [8.63, 10.65, 10.41], [5.66, 8.18, 5.37], [8.87, 2.2, 9.3], [0.1, 4.55, 2.01], [4.96, 5.38, 1.04], [6.44, 4.04, 6.88], [6.17, 9.99, 9.1], [2.67, 5.83, 1.96], [4.08, 0.07, 10.4], [3.15, 7.43, 10.06], [3.31, 2.43, 8.93], [7.24, 9.38, 1.5], [7.69, 0.98, 3.25], [0.19, 9.33, 6.0], [6.01, 1.84, 4.9], [8.05, 9.82, 7.31], [8.05, 7.87, 9.42], [3.51, 0.36, 3.88], [4.05, 3.03, 6.36], [6.35, 0.74, 0.86], [5.23, 7.22, 2.86], [0.12, 2.77, 4.83], [8.73, 5.22, 9.1], [10.27, 6.74, 6.08]], "Y": [[4.39, 0.3, 8.23], [9.02, 8.42, 0.42], [5.35, 1.29, 2.76], [10.61, 0.87, 10.19], [2.18, 9.95, 2.51], [9.99, 4.68, 0.02], [6.74, 5.4, 2.34], [0.38, 2.3, 2.6], [9.55, 8.24, 7.77], [2.36, 1.93, 5.22]]}}, "density": {"method": "The volume that VASP's r²SCAN+rVV10 gave after the learned potential's quench.", "known_error": "It was 4% from the measured density (root mean square) in 45 oxide glasses and dense films.", "g_per_cm3": 8.18}, "thermal_conductivity": {"method": "Calculated by the harmonic theory of Allen and Feldman, in r²SCAN+rVV10 without spin, by our plane-wave PAW DFT code. That relaxed the cell's atoms again at its volume, to 0.003 eV/Å, and found its force constants by perturbation theory, at 500 eV and Γ. They were interpolated to 4×4×4 wavevectors, with the long-ranged forces of the Born charges. A mode's diffusivity sums its couplings to the others by the heat flux, and we gave that sum's delta function a Gaussian's standard deviation of 1.1 meV, which is four spacings of the lower half of the modes. The modes have Bose–Einstein statistics, and the structure is frozen at every temperature. Anharmonicity, the long free paths of sound waves, any electrons' heat and a film's interfaces are left out.", "known_error": "It usually reads low, and it failed its check on films. For about 55 bulk oxide glasses at room temperature, it gave a median 0.8 of the measured value, and 0.65 to 1.1 for eight in ten. About a quarter of those were measured as diffusivities, which we multiplied by our own heat capacities. For 19 oxide and nitride films the median was 0.8 too, but that range was 0.5 to 1.6, and it predicted the changes between one laboratory's films no better than assuming none. In–Zn and In–Ga–Zn oxides read 0.45 to 0.75, and no oxide of Hf or Zr could be checked. Other temperatures are nearly unchecked, and the cold values can be much lower still, as Si₃N₄'s was at 100 K.", "at_300_k_w_per_m_k": 0.832, "along_x_y_and_z_at_300_k_w_per_m_k": [0.874, 0.818, 0.805], "by_temperature_w_per_m_k": {"100 K": 0.417, "150 K": 0.574, "200 K": 0.691, "250 K": 0.774, "300 K": 0.832, "400 K": 0.904, "500 K": 0.944, "600 K": 0.967}}, "dielectric_response": {"method": "Perturbation theory in r²SCAN+rVV10 by our DFT code, on a shifted 2×2×2 mesh, with the ions' part from the harmonic modes at Γ. One soft mode can dominate that part in a cell.", "known_error": "These weren't themselves checked against measurements. In 356 oxide cells both constants were a median 2% above those of a method in VASP, whose static constant erred by about 25% against measured oxides. That one was 1.6 to 1.8 times too high for five of nine films with much La or Zr, and only 0.4 to 0.6 of the four highest measured constants, those of Nb₂O₅, SrTa₂O₆, LaLuO₃ and a bismuth borate.", "electronic_dielectric_constant": 4.19, "static_dielectric_constant": 18.2, "mean_born_charges_e": {"Hf": 4.85, "O": -2.46, "Y": 3.88}}, "notes_on_the_results": {"remarks": ["1 of the 6 melts showed Bragg peaks at first, and ended amorphous only when cooled again, faster."]}, "run_times": ["r²SCAN+rVV10 relaxation, perturbation theory with a field and Allen–Feldman sums in our DFT code (100 atoms): 1,059 s on 16 vCPUs (AMD EPYC)."]}